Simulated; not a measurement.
{"formula": "CaMn2O4", "space_group": "P-1", "property": "band gap", "method": {"name": "HSE06, without phonons or spin–orbit coupling", "program": "dft", "known_error": "In our tests on 44 magnetic insulators of 3d metals, HSE06 missed the measured gap, mostly an edge of absorption, by 0.7 eV on average, and was usually too wide."}, "notes": ["HSE06's band edges were sought on its k-mesh, at points where the ground state's bands lie at or near their edges, and where its own levels pointed to a narrower gap. So a place that symmetry doesn't fix is usually taken from those bands, and is only rough.", "Excitations within a partly filled d shell can absorb light far below this gap.", "Coordinates of k are in the reciprocal axes of the conventional cell.", "The remaining notes are on the crystal's structure and ground state.", "r²SCAN+U can choose the wrong magnetic order, or give one to a crystal that really has none."], "structure": {"cell": {"a": 3.283, "b": 4.982, "c": 5.858, "alpha": 68.21, "beta": 80.29, "gamma": 82.44}, "sites": [["Ca", "1a", 0, 0, 0], ["Mn", "2i", 0.3056, 0.2812, 0.461], ["O", "2i", 0.1443, 0.4715, 0.6983], ["O", "2i", 0.4064, 0.0223, 0.285]], "relaxed_in": "r²SCAN+U (U = 1.7 eV on Mn)", "starting_structure": "a calculated one from the Alexandria database"}, "values": {"band_gap_eV": 3.53, "gap_type": "indirect", "valence_top_at": "near k = (0.04, −0.24, 0.39)", "conduction_bottom_at": "zone-boundary point k = (0, 0.5, 0.5)", "least_direct_gap_eV": 3.61, "least_direct_gap_at": "near k = (−0.05, 0.41, 0.52)", "sizes_of_the_largest_moments_within_atomic_spheres_μB": {"Mn": 3.27}}, "measured": ["Measured on CaMn2O4 (orthorhombic, Pbcm): ordered moment 3.6 μB (for Mn, 4.2 K)."], "ground_state": {"method": "r²SCAN+U", "program": "dft", "energy_above_hull_meV_per_atom": 65, "band_gap_eV": 2.09, "magnetic_order": "antiferromagnetic"}, "notes_on_the_results": {"notes": ["The remaining notes are on the crystal's structure and ground state.", "The crystal lies 65 meV per atom above another structure of this formula, a measured one (COD 9012372) in space group Pbcm."]}, "run_times": {"this_property": ["HSE06 single point with band energies (7 atoms, 96 k-points, bands at 7 k-points, spin-polarised): 29 s on 16 vCPUs (Intel Xeon)."]}}